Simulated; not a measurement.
{"formula": "ZrSi2", "space_group": "Cmcm", "property": "relaxed structure and ground state", "method": {"name": "RPBE", "program": "dft", "in_general": "The crystal is relaxed with density functional theory in a plane-wave PAW code, using RPBE, a GGA functional, with spin. DFT starts from a learned potential's guess (PET-MAD or PET-OMat) where that lies near the starting structure, and from the starting structure too where the guess goes far. A few collinear magnetic orders are tried wherever a moment survives, and the relaxation keeps the starting symmetry unless such an order lowers it. All this is at 0 K, for perfectly ordered crystals, without zero-point energy, spin–orbit coupling, a Hubbard U or long-range dispersion forces."}, "values": {"volume_Å3_per_atom": 17.08, "density_g_per_cm3": 4.78, "formation_energy_eV_per_atom": -0.628, "band_gap_eV": 0.0, "magnetic_order": "none"}, "structure": {"cell": {"a": 3.722, "b": 14.9, "c": 3.696}, "sites": [["Zr", "4c", 0, 0.1056, 0.25], ["Si", "4c", 0, 0.4471, 0.25], ["Si", "4c", 0, 0.7497, 0.25]], "relaxed_in": "RPBE", "starting_structure": "a measured one from the Crystallography Open Database", "before_relaxation": {"space_group": "Cmcm", "cell": {"a": 3.706, "b": 14.735, "c": 3.672}, "sites": [["Zr", "4c", 0, 0.1054, 0.25], ["Si", "4c", 0, 0.4478, 0.25], ["Si", "4c", 0, 0.7504, 0.25]]}}, "measured": ["Measured at an unlisted temperature: a = 3.706 Å, b = 14.735 Å and c = 3.672 Å (Zatorska et al., Journal of Alloys and Compounds 346, 154, 2002; COD 1532424). The relaxed volume is 2.2% larger. In the measured cell, the relaxed fractional coordinates put every atom within 0.01 Å of its measured place."], "notes_on_the_results": {"notes": ["Relaxed ZrSi₂: space group Cmcm, 6 atoms in the primitive cell, 17.08 Å³ per atom, 4.78 g/cm³", "Neighbours: Zr has 10 Si (4 at 2.74, 4 at 2.84 and 2 at 3.01 Å) and 6 Zr (2 at 3.65, 2 at 3.70 and 2 at 3.72 Å). Si1 has 2 Si at 2.43 Å (99° apart) and 6 Zr (4 at 2.74 and 2 at 3.01 Å). Si2 has 4 Si at 2.62 Å and 4 Zr at 2.84 Å.", "Formation energy: −0.628 eV per atom, from hcp Zr (space group P6_3/mmc) and Si (space group Fd-3m).", "Magnetism: no moments. No lower state came from starting with parallel spins.", "Band gap (RPBE): none, so it is a metal. Its electrons could fill whole bands, but these overlap the next by at least 0.89 eV. The density of states at the Fermi level, averaged over about 0.1 eV, is 0.24 per eV per atom."]}, "run_times": {"this_calculation": ["RPBE single point, 5 runs (6 atoms): from 3 s (320 k-points, light settings) to 7 s (896 k-points) on 4 vCPUs, summing to 26 s.", "RPBE relaxation (6 atoms, 384 k-points, 6 steps): 12 s on 4 vCPUs (AMD EPYC).", "RPBE relaxation (6 atoms, 896 k-points, 4 steps): 11 s on 16 vCPUs (AMD EPYC).", "RPBE single point with band energies (6 atoms, 448 k-points, bands at 351 k-points): 9 s on 4 vCPUs (AMD EPYC).", "Together these used 6.1 vCPU-minutes."]}}